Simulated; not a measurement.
{"formula": "ZnIn8Bi2", "space_group": "Immm", "property": "optical response and colour of a metal", "method": {"name": "r²SCAN", "program": "dft", "known_error": "In our tests on 21 metals, its reflectance near 633 nm missed the measured one by 4 percentage points in the median, but by 19 to 28 in copper, TiN and AuAl₂, and in an earlier test by 38 in VN."}, "notes": ["The spectrum is that of independent particles, without local fields or spin–orbit coupling. The free electrons' damping isn't calculated, but taken as 0.1 eV. The transitions between bands are smeared by 0.1 eV, and their lifetimes, which would smooth peaks and dips, are left out.", "A reflectance is a flat surface's at normal incidence, and the colour is that of its mirror reflection in daylight. They and ε are means over polarisations. The film is free-standing and has that mean ε, and the sunlight is AM1.5G. The sphere is far smaller than the wavelength, and a value for a range is a mean over photon energy.", "The lowest plasmon is taken as the first energy at which ε₁ rises through zero with an ε₂ under 2, or under 5 if that zero is sharp. The strongest peak of energy loss can lie far higher. Over 8 eV ε₁ often grazes zero, so the plasmon can be many eV wide, and another zero could have counted. Its energy hasn't been tested against measurement."], "caution": "The crystal's structure or ground state is in some doubt; see the notes after the results.", "values": {"unscreened_plasma_energy_of_free_electrons_eV": 5.62, "least_unscreened_plasma_energy_over_polarisations_eV": 5.33, "polarisation_of_plasmon_and_onset": "none, as they are those of the mean ε", "lowest_plasmon_eV": 11.33, "interband_onset_eV": null, "reflectance_percent": {"450 nm": 81, "550 nm": 82, "633 nm": 83, "650 nm": 83}, "permittivity_at_633_nm": {"ε1": -33, "ε2": 24}, "interband_ε2": {"0.5 eV": 171, "0.75 eV": 116, "1 eV": 87, "1.25 eV": 63, "1.5 eV": 44, "2 eV": 22, "3 eV": 8.6, "5 eV": 2.1}, "plasmonic_quality_−ε1/ε2_at_633_nm": 1.4, "colour_CIELAB": {"L*": 93, "a*": 0, "b*": 1, "C*": 1}, "sunlight_absorbed_by_an_opaque_piece_percent": 18, "daylight_through_a_10_nm_film_percent": 14, "width_of_hyperbolic_range_eV": 0.0, "absorption_of_a_small_sphere_in_water_um2_per_um3": {"400 to 700 nm": 6.9, "700 to 1350 nm": 1.6}, "mean_interband_ε2_from_800_to_2500_nm": 90}, "structure": {"cell": {"a": 4.418, "b": 8.311, "c": 16.443}, "sites": [["Zn", "2a", 0, 0, 0], ["In", "4h", 0, 0.1825, 0.5], ["In", "4j", 0.5, 0, 0.1147], ["In", "8l", 0, 0.2983, 0.1356], ["Bi", "4i", 0, 0, 0.258]], "relaxed_in": "r²SCAN", "starting_structure": "a calculated one from the Alexandria database"}, "ground_state": {"method": "r²SCAN", "program": "dft", "energy_above_hull_meV_per_atom": 75, "magnetic_order": "none"}, "notes_on_the_results": {"notes": ["The free electrons' plasma energy is 5.62 eV (5.9 along a, 5.3 along b and 5.6 along c). With the transitions between bands, the lowest plasmon lies at 11.33 eV, where the mean ε₁ rises through zero and ε₂, with the free electrons' part, is 0.31.", "The mean ε₂ of the transitions between bands is already over 1 at 0.3 eV, the lowest energy that is looked at, so no onset is given. A clear window, in which it stays under 1 just above the plasmon, is looked for only where the plasmon lies under 5 eV.", "At 633 nm, depending on the polarisation, it reflects 85% along a, 79% along b and 85% along c, a contrast of 6 points.", "The absorption of a small sphere of it in water has no strong, clear peak between 0.5 and 5 eV, but rises to 114 μm² per μm³ by 5 eV. The sphere's plasmon needs ε₁ near −3.5 and a small ε₂.", "The remaining notes are on the crystal's structure and ground state.", "The crystal's relaxation moved far from the starting structure."]}, "run_times": {"this_property": ["r²SCAN single point with independent-particle optics (11 atoms, 192 k-points, 96-point k-mesh for the optics, 158 bands, k·p interpolation between the k-points): 3.4 min on 4 vCPUs (Intel Xeon)."]}}